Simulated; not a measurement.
{"formula": "Ti6Co2Zn", "space_group": "Immm", "property": "orbital make-up of the electronic states", "method": {"name": "r²SCAN, with Löwdin's projections of the states", "program": "our DFT code", "known_error": "In our tests on 61 crystals, our DFT code and VASP agreed within 0.05 eV on a centre and 1 point on a share nine times in ten, but another choice of orbitals often changes a share by 10 to 60% of itself, and typically moves a centre by 0.1 eV, or by 0.3 for an early metal's d and 0.7 for a metal's p."}, "notes": ["Our DFT code projects the states on free atoms' orbitals, made orthogonal by Löwdin's method, and our own script averages over energy, so counts and shares are approximate.", "A shell's centre is the mean energy of the middle 80% of its filled states, over all its element's atoms, and its marks are the means around their 10% and 90% points. Its count includes its share of the bonds, so a formally empty shell has one too.", "In our tests against measurement (in arXiv:1505.05245 and arXiv:2007.11150), r²SCAN put the d states of Zn and Cd 1.6 to 3.2 eV too high.", "Energies are from the Fermi level, and states are counted down to −12 eV, or −17 for Ti 3d and Zn 3d. A shell may have gaps between its marks, so its centre is a mean and needn't be a level. Weight in a distant band can pull a mark far out, and the centre too.", "Densities of states are of both spins, and are converged to about 5%, except beside narrow peaks and in dips. Those at the Fermi level are averaged over about 0.1 eV, so beside a steep edge they take in its tail.", "The rest of the states lies in shells that aren't named, such as most elements' outer s, or in no orbital, as between the atoms. Most metals' empty p shells aren't projected on, so their neighbours' counts and shares take in part of that weight.", "The remaining notes are on the crystal's structure and ground state.", "r²SCAN puts the magnetic metals Cr, Fe and Co too low in energy beside many of their compounds, so one that has been made can seem unstable, most of all where that element is among its competing phases."], "caution": "The crystal's structure or ground state is in some doubt; see the notes after the results.", "values": {"filled_shells": {"Ti 3d": {"electrons_per_atom": 2.9, "centre_eV": -1.59, "lower_mark_eV": -3.5, "upper_mark_eV": -0.3}, "Co 3d": {"electrons_per_atom": 7.9, "centre_eV": -2.31, "lower_mark_eV": -3.3, "upper_mark_eV": -1.0}, "Zn 3d": {"electrons_per_atom": 9.9, "centre_eV": -7.2, "lower_mark_eV": -7.4, "upper_mark_eV": -7.0}}, "states_at_the_fermi_level_per_eV_per_atom": 0.83, "mean_states_per_eV_per_atom_in_ranges_from_the_fermi_level": {"−1.5 to 0 eV": 1.08, "−0.3 to 0 eV": 0.93, "0 to 0.3 eV": 0.86, "0 to 1.5 eV": 1.28}, "shares_at_the_fermi_level_percent": {"Ti 3d": 76, "Co 3d": 10, "the rest": 14}, "states_at_the_fermi_level_per_eV_per_atom_of_its_element": {"Ti 3d": 0.95, "Co 3d": 0.39, "Zn 3d": 0.018}}, "structure": {"cell": {"a": 8.027, "b": 8.199, "c": 8.418}, "sites": [["Ti", "8l", 0, 0.2153, 0.1809], ["Ti", "8m", 0.2894, 0, 0.2402], ["Ti", "8n", 0.3143, 0.2841, 0], ["Co", "4e", 0.1531, 0, 0], ["Co", "4i", 0, 0, 0.3585], ["Zn", "2b", 0, 0.5, 0.5], ["Zn", "2d", 0.5, 0, 0.5]], "relaxed_in": "r²SCAN", "starting_structure": "a calculated one from the Alexandria database"}, "ground_state": {"method": "r²SCAN", "program": "our DFT code", "energy_above_hull_meV_per_atom": 112, "magnetic_order": "antiferromagnetic", "kind_of_order_is_decided_in_this_method": false}, "notes_on_the_results": {"notes": ["Within 1.5 eV of the Fermi level the density of states, per eV and atom and averaged over about 0.1 eV, is highest (1.64) at +0.95 eV. Within 1.5 eV of the Fermi level it is lowest (0.71) at +0.10 eV.", "The remaining notes are on the crystal's structure and ground state.", "The magnetic order is undecided, since the lowest states are too close to rank with confidence. DFT often gives a metal weak moments that the real one lacks, so this one's may not be real."]}, "run_times": {"this_property": ["Our DFT code, r²SCAN single point with density of states (36 atoms, 5×5×5 k-mesh, 8×8×8 k-mesh for the density of states, spin-polarised): 6.3 min on 16 vCPUs (Intel Xeon)."]}}